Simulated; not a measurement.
{"formula": "Ca2CoAuN", "space_group": "P4/mmm", "property": "Bader charges", "method": {"name": "r²SCAN, with Bader's analysis of the density", "program": "our DFT code", "known_error": "In our tests on over 100 crystals, our DFT code's and VASP's mean charges of an element differed by 0.01 e in the median, and by about 0.3 e at most, in perchlorates, where our DFT code's match a calculation with all the electrons."}, "notes": ["A Bader charge is not an oxidation state: in a salt it's usually smaller, and in an alloy it also counts how the atoms share the space.", "Our own script averages the atoms' charges, and gives any maximum of the density on a bond between two like atoms of a non-metal or metalloid to those atoms.", "Electrons between the atoms, as in an electride, count as an atom's unless the density has a maximum there.", "The values leave out spin–orbit coupling.", "The remaining notes are on the crystal's structure and ground state.", "r²SCAN can give a metal moments that are too large, or that the real one lacks, and can choose the wrong order."], "structure": {"cell": {"a": 5.029, "c": 3.548}, "sites": [["Ca", "2e", 0, 0.5, 0.5], ["Co", "1a", 0, 0, 0], ["Au", "1c", 0.5, 0.5, 0], ["N", "1b", 0, 0, 0.5]], "relaxed_in": "r²SCAN", "starting_structure": "a calculated one from the Open Quantum Materials Database"}, "values": {"mean_charges_e": {"Ca": 1.39, "Co": 0.15, "Au": -1.36, "N": -1.58}, "mean_basin_volumes_Å3": {"Ca": 13.0, "Co": 17.3, "Au": 32.6, "N": 13.8}}, "ground_state": {"method": "r²SCAN", "program": "our DFT code", "energy_above_hull_meV_per_atom": 28, "magnetic_order": "antiferromagnetic"}, "run_times": {"this_property": ["Our DFT code, r²SCAN single point with Bader charges (10 atoms, 512 k-points, spin-polarised): 20 s on 16 vCPUs (AMD EPYC)."]}}